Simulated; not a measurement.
{"formula": "TaMnFe2C", "space_group": "P4/mmm", "property": "electric field gradients and quadrupole couplings", "method": {"name": "r²SCAN", "program": "dft", "known_error": "In our tests on 74 crystals, none a known magnet or with a U, 83 quadrupole couplings lay typically 10% from the measured ones, but small ones can be far off, and in four salts with nearly degenerate d orbitals Fe's Mössbauer splittings were mostly 1.6 to 3 times too large."}, "notes": ["The gradients are for atoms at rest. Vzz is the tensor's principal value of largest size. A coupling is the size of eQVzz/h, for the isotope's tabulated quadrupole moment Q (Stone, IAEA, INDC(NDS)-0833, 2021).", "Spin–orbit coupling is left out, which can move the gradients at and beside Ta. In our tests it moved some heavy elements' by next to nothing, and Bi's in Bi₂Se₃ by over half.", "The gradients are those of the magnetic state, whose order, uneven filling of the orbitals or slight distortion can give a site a gradient or an asymmetry that the structure's symmetry forbids. Where it makes a site's atoms differ, the largest is given. An NQR line leaves out the hyperfine field of that order, which would split it.", "The remaining notes are on the crystal's structure and ground state.", "r²SCAN can give a metal moments that are too large, or that the real one lacks, and can choose the wrong order."], "caution": "Some of these results are doubtful; see the notes after them.", "values": {"sites": {"Ta": {"Vzz_1e21_V_per_m2": 3.04, "asymmetry": 0.0, "isotope": "181Ta", "quadrupole_coupling_size_MHz": 233, "highest_NQR_line_MHz": 50.0}, "Mn": {"Vzz_1e21_V_per_m2": -2.51, "asymmetry": 0.0, "Vzz_axis": "along c (towards a neighbouring C)", "isotope": "55Mn", "quadrupole_coupling_size_MHz": 20.1, "highest_NQR_line_MHz": 6.02}, "Fe": {"Vzz_1e21_V_per_m2": 3.0, "asymmetry": 0.46}, "C": {"Vzz_1e21_V_per_m2": -0.5, "asymmetry": 0.0}}}, "structure": {"cell": {"a": 3.818, "c": 3.841}, "sites": [["Ta", "1a", 0, 0, 0], ["Mn", "1c", 0.5, 0.5, 0], ["Fe", "2e", 0, 0.5, 0.5], ["C", "1d", 0.5, 0.5, 0.5]], "relaxed_in": "r²SCAN", "starting_structure": "a calculated one from the Alexandria database"}, "ground_state": {"method": "r²SCAN", "program": "dft", "energy_above_hull_meV_per_atom": 326, "magnetic_order": "antiferromagnetic"}, "notes_on_the_results": {"notes": ["By Löwdin's projections, Mn's d orbitals hold 5.94 electrons, and dxy + dx²−y² − (dxz + dyz)/2 − dz² is +0.30, with z along the axis of Vzz. These counts move charge from anions to cations, so they compare only between sites with like neighbours, and to about 0.03 electron. A positive imbalance makes Vzz more positive, but uneven p orbitals, which aren't counted, often outweigh it.", "At Ta, Fe and C, a coarser mesh of k-points may change the gradient by up to a quarter, or by 0.04 × 10²¹ V/m² where it is small."]}, "run_times": {"this_property": ["r²SCAN single point with electric field gradients, 2 runs (10 atoms, spin-polarised): 57 s (1,690 k-points) and 83 s (3,388 k-points) on 16 vCPUs (AMD EPYC).", "r²SCAN single point (10 atoms, 784 k-points, spin-polarised): 1.9 min on 4 vCPUs (AMD EPYC).", "Together these used 45 vCPU-minutes."]}}